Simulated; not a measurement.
{"formula": "ScNiZn4", "space_group": "Pmma", "property": "Bader charges", "method": {"name": "r²SCAN, with Bader's analysis of the density", "program": "our DFT code", "known_error": "In our tests on over 100 crystals, our DFT code's and VASP's mean charges of an element differed by 0.01 e in the median, and by about 0.3 e at most, in perchlorates, where our DFT code's match a calculation with all the electrons."}, "notes": ["Sites are numbered by element in the order of the structure's list, and are given only where an element's atoms differ by 0.05 e or more.", "A Bader charge is not an oxidation state: in a salt it's usually smaller, and in an alloy it also counts how the atoms share the space.", "Our own script averages the atoms' charges, and gives any maximum of the density on a bond between two like atoms of a non-metal or metalloid to those atoms.", "Electrons between the atoms, as in an electride, count as an atom's unless the density has a maximum there."], "caution": "The crystal's structure or ground state is in some doubt; see the notes after the results.", "structure": {"cell": {"a": 7.005, "b": 3.975, "c": 6.46}, "sites": [["Sc", "2e", 0.25, 0, 0.3873], ["Ni", "2e", 0.25, 0, 0.7698], ["Zn", "2a", 0, 0, 0], ["Zn", "2f", 0.25, 0.5, 0.0469], ["Zn", "4j", 0.057, 0.5, 0.6879]], "relaxed_in": "r²SCAN", "starting_structure": "a calculated one from the Alexandria database"}, "values": {"mean_charges_e": {"Sc": 1.54, "Ni": -0.75, "Zn": -0.2}, "charges_of_unlike_sites_e": {"Zn1": -0.06, "Zn2": -0.19, "Zn3": -0.27}, "mean_basin_volumes_Å3": {"Sc": 12.0, "Ni": 14.8, "Zn": 15.8}}, "ground_state": {"method": "r²SCAN", "program": "our DFT code", "energy_above_hull_meV_per_atom": 39, "magnetic_order": "none"}, "notes_on_the_results": {"notes": ["The remaining notes are on the crystal's structure and ground state.", "The crystal lies 39 meV per atom above another structure of this formula, one from our own calculations in space group P-62m."]}, "run_times": {"this_property": ["Our DFT code, r²SCAN single point with Bader charges (12 atoms, 540 k-points): 19 s on 16 vCPUs (AMD EPYC)."]}}